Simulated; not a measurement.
{"formula": "Bi3IrS6", "space_group": "P2_1/m", "property": "effective masses", "method": {"name": "r²SCAN+rVV10 without spin–orbit coupling or phonons, as the bare bands' conductivity masses, averaged over each edge's carriers at 300 K", "program": "The DFT code and BoltzTraP2 26.3.1", "known_error": "Without spin–orbit coupling, masses in compounds of Tl, Pb, Bi, Po or At can be far off, and in our tests on two lead chalcogenides were about four times the measured ones or more."}, "notes": ["A carrier's mass is the harmonic mean over directions.", "The distance to the next band is the least at one k-point, among the states within 0.1 eV of the edge.", "Spin–orbit coupling on its heavy atoms can change the masses markedly.", "Coordinates of k are in the reciprocal axes of the conventional cell.", "The remaining notes are on the crystal's structure and ground state.", "Without spin–orbit coupling, the gap in r²SCAN+rVV10 of a compound of Pb, Bi or Po can be far wider than the real one, as it is in PbTe and Bi₂Te₃.", "With spin–orbit coupling a gap in r²SCAN+rVV10 is usually too narrow, so it needn't be nearer the real one than the gap without."], "structure": {"cell": {"a": 9.532, "b": 3.801, "c": 13.475, "beta": 102.22}, "sites": [["Bi", "2e", 0.1186, 0.25, 0.1289], ["Bi", "2e", 0.3535, 0.25, 0.8883], ["Bi", "2e", 0.6385, 0.25, 0.4267], ["Ir", "2e", 0.0184, 0.25, 0.6138], ["S", "2e", 0.1158, 0.25, 0.4683], ["S", "2e", 0.4403, 0.25, 0.0931], ["S", "2e", 0.486, 0.25, 0.6886], ["S", "2e", 0.8448, 0.25, 0.0459], ["S", "2e", 0.8367, 0.25, 0.3177], ["S", "2e", 0.8725, 0.25, 0.7346]], "relaxed_in": "r²SCAN+rVV10", "starting_structure": "a calculated one from the Alexandria database"}, "values": {"electron_mass_mₑ": 0.69, "electron_masses_by_direction_mₑ": {"at 3° from the normal to the bc plane": 0.44, "along b": 0.68, "at 3° from c": 1.6}, "electron_mass_within_layers_mₑ": 0.75, "electron_density_of_states_mass_mₑ": 2.2, "effective_density_of_conduction_states_at_300_K_per_cm3": 8e+19, "conduction_bottom_at": "near k = (0.46, 0.38, 0.24)", "distance_to_the_next_conduction_band_eV": 0.06, "hole_mass_mₑ": 1.1, "hole_masses_by_direction_mₑ": {"at 3° from [101]": 0.7, "at 17° from [10−1]": 1.2, "along b": 2.0}, "hole_mass_within_layers_mₑ": 1.0, "hole_density_of_states_mass_mₑ": 2.4, "effective_density_of_valence_states_at_300_K_per_cm3": 9.3e+19, "valence_top_at": "zone-boundary point k = (0.5, 0, −0.5)", "distance_to_the_next_valence_band_eV": 0.18}, "ground_state": {"method": "r²SCAN+rVV10", "program": "dft", "energy_above_hull_meV_per_atom": 79, "magnetic_order": "none"}, "run_times": {"this_property": ["r²SCAN+rVV10 single point with band energies, 7 runs (20 atoms, 48 k-points): from 8 s (bands at 35 k-points) to 45 s (bands at 320 k-points) on 16 vCPUs (AMD EPYC), summing to 3.2 min.", "BoltzTraP2, band interpolation and Boltzmann transport (20 atoms, 5 bands, 774 irreducible k-points): 20 s on 4 vCPUs (Intel Xeon).", "Together these used 53 vCPU-minutes."]}}